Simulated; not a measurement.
{"material": "amorphous Hf₆₀Ti₂₆Zr₁₄ oxide", "family": "amorphous high-κ oxides", "design": {"base": "Hf", "second": "Ti", "second_percent": 26, "third": "Zr", "third_percent": 14, "fourth": null, "fourth_percent": 0, "nitrogen": 0}, "nominal_atomic_percent": {"Hf": 20.0, "O": 66.67, "Ti": 8.67, "Zr": 4.67}, "method": "One cell of this glass, which learned potentials quenched from the melt and DFT then relaxed. One cell's values scatter about the glass's. Springs kept the hot anions from pairing. So fast a quench leaves more disorder than a real glass has, and the composition may really crystallise or unmix. VASP then calculated the cells in r²SCAN+rVV10 at one k-point, without spin. A cell counts as relaxed if no force is over 0.15 eV/Å. A learned potential proposes how the ions follow a strain or a field, and directions in which it slides are pinned. That can leave one cell's modulus a fifth too high. The moduli are Voigt's averages, an upper bound. Neighbours are counted within 1.32 times the cation's usual distance to its three nearest anions, and their means are over the cations. The mean bond length averages each kind of bond's median. The formation energy is from the elements' crystals and molecules, whose runs had their own cutoff and k-meshes, with no correction. The electrons' responses are plain r²SCAN's. The spectrum is of independent electrons on a finer mesh, with the empty bands raised by HSE06's shift. Tauc's line is fitted where α is 30,000 to 200,000 per cm, and no gap is given where it ends well below the cells' lowest transitions. The index is at 633 nm, from ε∞ in a finite field, with that spectrum's dispersion.", "check_against_measurements": {"summary": "Against measurements on dense films and bulk glasses of oxides and oxynitrides, this method's mean error, and its root-mean-square error in a change, were: density 1% low and 5% (45 cases); Young's modulus 18% low and 21% (29 cases); index 1% high and 3% (34 cases); dielectric constant κ 3% low and 37% (76 cases); Tauc gap 13% low and 23% (31 cases, and 1 with no value). Over amorphous materials of all sorts, they were 1% high and 2% for 50 bond lengths, and 1% high and 13% for 53 coordination numbers. No formation energy or thermal conductivity was compared.", "properties": {"density": {"bar": "met", "least_change_taken_as_resolved": "12%"}, "Young's modulus": {"bar": "missed, with an error in a change of 21% (23% among films), against a bar of 11% and 64% for predicting no change", "least_change_taken_as_resolved": "26%"}, "refractive index": {"bar": "missed, with an error in a change of 4.1% among films, against a bar of 3.5% and 19% for predicting no change", "least_change_taken_as_resolved": "7%"}, "dielectric constant κ": {"bar": "missed, with an error in a change of 37% (45% among films), against a bar of 15% and 90% for predicting no change", "least_change_taken_as_resolved": "57%"}, "Tauc gap": {"bar": "missed, with an error in a change of 23%, against a bar of 9% and 39% for predicting no change", "least_change_taken_as_resolved": "26%"}, "mean bond length": {"bar": "missed, with an error in a change of 2.7% among films, against a bar of 2% and 22% for predicting no change", "least_change_taken_as_resolved": "4%"}, "mean coordination number": {"bar": "missed, with an error in a change of 13% (15% among films), against a bar of 10% and 69% for predicting no change", "least_change_taken_as_resolved": "17%"}}}, "atoms_in_the_cell": {"Hf": 20, "O": 68, "Ti": 9, "Zr": 5}, "density_g_per_cm3": 7.307, "youngs_modulus_gpa": 157.626, "mean_coordination": 6.176, "mean_bond_length_angstrom": 2.073, "formation_energy_ev_per_atom": -3.6, "static_dielectric_constant": 21.213, "refractive_index": 2.158, "tauc_gap_ev": 4.356, "bulk_modulus_gpa": 135.266, "shear_modulus_gpa": 60.357, "electronic_dielectric_constant": 4.483, "hse06_gap_between_levels_at_gamma_ev": 4.198, "failures": [], "structure_from_the_learned_potential": {"cubic_cell_side_angstrom": 10.815, "positions_angstrom": {"Hf": [[2.959, 4.239, 5.133], [4.624, 7.603, 3.383], [4.487, 6.556, 10.404], [3.864, 10.284, 2.157], [10.228, 8.255, 2.673], [5.805, 1.08, 7.883], [0.946, 6.127, 10.239], [3.507, 9.823, 5.553], [5.29, 2.589, 10.726], [9.345, 9.089, 5.672], [2.685, 0.747, 10.114], [7.179, 2.634, 2.749], [7.001, 10.141, 3.005], [10.227, 3.109, 3.872], [1.259, 1.763, 6.615], [7.748, 5.912, 4.129], [4.698, 4.539, 2.286], [1.739, 5.474, 2.391], [1.082, 9.169, 7.697], [0.184, 6.165, 5.352]], "O": [[0.196, 4.84, 1.283], [7.264, 3.216, 0.597], [0.277, 8.035, 6.233], [4.743, 3.598, 4.303], [5.944, 2.526, 6.353], [10.261, 2.323, 7.618], [1.064, 4.39, 4.263], [6.505, 9.714, 8.771], [4.268, 7.892, 5.389], [3.602, 5.859, 3.642], [5.846, 9.418, 1.314], [0.672, 7.776, 9.136], [2.168, 0.208, 1.274], [6.734, 1.293, 9.834], [9.449, 2.965, 10.324], [3.008, 8.687, 7.373], [10.769, 9.694, 3.998], [0.78, 6.938, 3.438], [2.836, 3.856, 2.394], [9.224, 7.457, 4.434], [9.708, 5.543, 10.075], [4.537, 0.517, 0.462], [3.27, 8.456, 2.238], [1.791, 10.628, 6.393], [8.086, 3.419, 7.313], [6.68, 4.596, 3.058], [0.054, 7.546, 0.826], [8.294, 2.55, 4.61], [7.992, 8.353, 7.094], [5.172, 3.011, 8.643], [2.184, 6.096, 5.941], [5.044, 9.68, 3.794], [6.696, 7.589, 3.379], [7.812, 0.854, 1.747], [5.476, 6.595, 8.255], [4.832, 0.259, 6.229], [2.994, 5.986, 8.984], [5.238, 6.58, 1.626], [10.672, 9.987, 1.532], [4.291, 0.193, 8.951], [4.087, 8.585, 10.208], [8.335, 8.781, 1.876], [5.233, 2.631, 1.927], [2.594, 6.19, 0.686], [0.997, 4.334, 9.278], [9.99, 10.092, 7.389], [0.487, 1.757, 2.809], [10.309, 5.422, 7.04], [7.763, 0.66, 7.249], [8.109, 10.146, 4.584], [7.799, 5.606, 8.402], [9.107, 0.07, 9.964], [3.209, 2.67, 10.414], [2.65, 10.648, 3.815], [6.691, 5.626, 5.735], [10.476, 1.7, 5.325], [1.134, 10.267, 9.524], [1.818, 3.694, 6.817], [4.911, 4.616, 0.109], [3.019, 2.119, 5.363], [9.108, 3.272, 2.236], [6.545, 7.353, 10.407], [8.317, 6.068, 1.663], [4.181, 4.704, 6.846], [2.114, 1.765, 8.428], [9.473, 4.965, 4.453], [8.784, 8.414, 9.481], [6.082, 1.13, 3.747]], "Ti": [[4.909, 1.924, 5.0], [7.348, 7.309, 8.579], [8.27, 1.621, 0.037], [9.26, 4.508, 0.743], [5.336, 9.816, 10.256], [8.381, 10.001, 8.471], [7.122, 7.416, 1.39], [0.955, 0.104, 2.808], [8.8, 1.985, 6.394]], "Zr": [[6.275, 4.528, 7.298], [2.824, 3.771, 8.603], [9.752, 4.212, 8.428], [10.475, 9.194, 10.498], [3.693, 6.795, 7.07]]}}, "structure_relaxed_by_dft": {"cubic_cell_side_angstrom": 10.801, "positions_angstrom": {"Hf": [[2.949, 4.223, 5.106], [4.597, 7.612, 3.358], [4.477, 6.54, 10.394], [3.881, 10.341, 2.18], [10.225, 8.225, 2.66], [5.792, 1.086, 7.861], [0.95, 6.112, 10.229], [3.506, 9.791, 5.554], [5.278, 2.586, 10.706], [9.375, 9.093, 5.653], [2.664, 0.769, 10.114], [7.168, 2.618, 2.751], [6.987, 10.097, 3.035], [10.207, 3.108, 3.872], [1.251, 1.751, 6.615], [7.739, 5.935, 4.095], [4.708, 4.541, 2.278], [1.737, 5.448, 2.384], [1.103, 9.154, 7.697], [0.188, 6.16, 5.333]], "O": [[0.209, 4.821, 1.261], [7.257, 3.188, 0.591], [0.294, 8.022, 6.225], [4.752, 3.583, 4.29], [5.921, 2.511, 6.336], [10.234, 2.32, 7.607], [1.051, 4.385, 4.239], [6.493, 9.689, 8.763], [4.25, 7.856, 5.374], [3.589, 5.854, 3.62], [5.826, 9.443, 1.321], [0.66, 7.761, 9.127], [2.175, 0.256, 1.296], [6.72, 1.266, 9.83], [9.441, 2.957, 10.322], [3.016, 8.664, 7.367], [10.752, 9.674, 4.011], [0.792, 6.925, 3.429], [2.846, 3.828, 2.43], [9.216, 7.458, 4.423], [9.682, 5.539, 10.072], [4.518, 0.541, 0.457], [3.269, 8.502, 2.217], [1.798, 10.609, 6.391], [8.06, 3.404, 7.302], [6.678, 4.596, 3.039], [0.049, 7.506, 0.82], [8.269, 2.525, 4.593], [7.996, 8.35, 7.089], [5.188, 3.018, 8.629], [2.181, 6.073, 5.921], [5.021, 9.659, 3.817], [6.688, 7.645, 3.372], [7.813, 0.841, 1.761], [5.467, 6.561, 8.253], [4.82, 0.249, 6.237], [2.98, 5.973, 8.98], [5.244, 6.59, 1.626], [10.723, 9.927, 1.539], [4.282, 0.217, 8.95], [4.082, 8.568, 10.193], [8.341, 8.789, 1.867], [5.233, 2.626, 1.919], [2.612, 6.174, 0.694], [0.977, 4.335, 9.246], [9.99, 10.08, 7.393], [0.442, 1.748, 2.789], [10.295, 5.402, 7.017], [7.75, 0.658, 7.26], [8.112, 10.17, 4.602], [7.796, 5.598, 8.381], [9.098, 0.056, 9.959], [3.21, 2.693, 10.387], [2.642, 10.656, 3.833], [6.672, 5.615, 5.699], [10.465, 1.702, 5.315], [1.147, 10.244, 9.521], [1.805, 3.683, 6.786], [4.923, 4.616, 0.122], [3.007, 2.115, 5.351], [9.087, 3.279, 2.234], [6.542, 7.337, 10.395], [8.324, 6.096, 1.71], [4.168, 4.687, 6.821], [2.092, 1.768, 8.424], [9.441, 4.961, 4.444], [8.765, 8.394, 9.478], [6.035, 1.107, 3.71]], "Ti": [[4.881, 1.912, 4.98], [7.344, 7.31, 8.563], [8.254, 1.595, 0.051], [9.253, 4.479, 0.735], [5.316, 9.812, 10.239], [8.367, 9.991, 8.453], [7.126, 7.425, 1.377], [0.958, 0.104, 2.823], [8.786, 1.978, 6.383]], "Zr": [[6.266, 4.524, 7.281], [2.809, 3.773, 8.574], [9.717, 4.219, 8.414], [10.463, 9.164, 10.479], [3.697, 6.773, 7.047]]}}, "run_times": ["melt and quench on the learned potential PET-MAD-S 1.6 (with VASP's single points, to correct its pressure), 6 runs (99 to 102 atoms): 4,279 to 9,512 s each on 4 vCPUs (AMD EPYC).", "r²SCAN+rVV10 relaxation in VASP, 6 runs (99 to 102 atoms): 544 to 2,029 s each on 16 vCPUs (AMD EPYC, Intel Xeon).", "r²SCAN response to a field in VASP, 4 runs (99 to 102 atoms): 1,125 to 2,211 s each on 16 vCPUs (AMD EPYC, Intel Xeon).", "r²SCAN+rVV10 force constants in VASP, 4 runs (99 to 102 atoms): 729 to 1,182 s each on 16 vCPUs (AMD EPYC, Intel Xeon).", "r²SCAN+rVV10 elastic constants in VASP, 4 runs (99 to 102 atoms): 845 to 2,645 s each on 16 vCPUs (AMD EPYC).", "HSE06 levels in VASP, 4 runs (99 to 102 atoms): 178 to 307 s each on 16 vCPUs (AMD EPYC, Intel Xeon).", "r²SCAN optical spectrum in VASP, 4 runs (99 to 102 atoms): 771 to 1,187 s each on 16 vCPUs (AMD EPYC).", "r²SCAN+rVV10 elastic constants in VASP, with no result, 2 runs: 1,411 to 2,178 s each on 16 vCPUs (Intel Xeon)."]}